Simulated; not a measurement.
{"material": "ZrN on GaN(10-10)", "family": "contacts to nitride semiconductors", "design": {"semiconductor": "GaN", "face": "(10-10)", "contact": "ZrN"}, "name": "ZrN on GaN(10-10)", "semiconductor": "GaN", "semiconductor_face": "(10-10)", "contact": "ZrN", "contact_structure": "rock salt", "contact_space_group": "Fm-3m", "spin": "none, so any magnetic order is left out", "terminating_element": null, "segregated_element": null, "method": "Periodic cells of alternating semiconductor and contact, each with two interfaces and its own orientation of the contact, which takes the strain. The learned potential PET-MAD chose each cell's endings and arrangement. Our DFT code then relaxed all but the semiconductor's middle in r²SCAN (PAW, 480 eV). A barrier joins r²SCAN's Fermi level to the bulk's HSE06 band edges through the electrostatic potential in that middle, with spin–orbit coupling in the valence edge. It and the interface energy are means of the cell's two interfaces. The interface energy is against the bulk semiconductor and the strained contact, whose strain energy is the learned potential's, at the chemical potentials given, which are in the middle of any range that is left free, and against the pure element for any added atoms. That with no reservoir has each cell at the potentials that favour it least, of those that the two crystals allow. A relaxation has settled once its forces are under 0.12 eV/Å and the next step promises under 0.03 eV, or once they are under 0.35 eV/Å and two steps have gained under 0.03 eV.", "check_against_measurements": {"summary": "This method failed its comparison with measurements on such contacts. Against published electron barriers of 13 contacts on GaN and AlN, it was 1.16 eV off (root mean square), though studies of n-type and p-type layers differ by more than that among themselves. Within one study, the difference between two contacts was 1.00 eV off, which is worse than the 0.42 eV of predicting none. AlGaN₂, BN, most compounds and interface energies are unchecked. That comparison came before the search was made to favour stoichiometric faces, and a rerun of most of its cases was still worse than predicting none. The calculated gaps of GaN and AlN are 3.15 and 5.61 eV, against a measured 3.43 (Liu et al., MRS Proceedings) and 6.02 (Physical Review B 82, 075208, 2010). So these values are this method's, and aren't known to be a real contact's.", "properties": {}}, "notes": ["with one cell, the barrier is that of the arrangement found, and another search could give a different one", "every interface is clean and at 0 K; the search lets the outer 3 to 4 Å of each crystal mix, which for a reactive metal can take up most or all of the contact, as that may be only 11 Å thick", "the search is short and can miss the lowest arrangement, and the barriers have no image lowering or band bending", "the k-mesh is shifted to leave out the zone's centre, so states at a band's very edge aren't sampled; a negative barrier means that the Fermi level lies in the band, and its size is rough", "VASP supplied the band edges' small steps from the k-mesh to the true extrema, and the spin–orbit shift"], "electron_barrier_eV": 0.32, "hole_barrier_eV": 2.84, "hse06_band_gap_eV": 3.15, "interface_energy_J_per_m2": 0.56, "interface_energy_with_no_reservoir_J_per_m2": 0.87, "values_are": "means over the cells", "cells_without_a_result": 0, "barrier_standard_error_eV": 0.27, "barrier_standard_error_is": "from the 0.27 eV by which such a contact's cells usually scatter", "chemical_potentials_against_the_elements_eV": {"Ga": -0.65, "N": -0.65, "Zr": -3.23}, "cells": [{"contact_face": "(311)", "contact_strains_percent": [-1.7, -3.4], "area_angstrom2": 66.2, "formula": "Ga64N100Zr32", "electron_barrier_eV": 0.32, "hole_barrier_eV": 2.84, "interface_energy_J_per_m2": 0.56, "k_mesh": [4, 4, 1], "largest_force_eV_per_angstrom": 0.043, "relaxation_settled": true, "thickest_mixed_layer_angstrom": 0.0, "contact_atoms": 68, "contact_atoms_over_3.6_angstrom_from_the_semiconductors": 40, "structure_from_the_learned_potential": {"lattice_angstrom": [[6.377, 0.0, 0.0], [0.0, 10.388, 0.0], [-3.177, 0.09, 34.696]], "species": ["N", "N", "N", "N", "Zr", "Zr", "Zr", "Zr", "N", "N", "N", "N", "Zr", "Zr", "Zr", "Zr", "N", "N", "N", "N", "N", "N", "N", "N", "Ga", "Ga", "Ga", "Ga", "N", "N", "N", "N", "Ga", "Ga", "Ga", "Ga", "N", "N", "N", "N", "Ga", "Ga", "Ga", "Ga", "N", "N", "N", "N", "Ga", "Ga", "Ga", "Ga", "Ga", "N", "Ga", "N", "Ga", "N", "Ga", "N", "Ga", "N", "Ga", "N", "Ga", "N", "Ga", "N", "Ga", "N", "Ga", "N", "Ga", "N", "Ga", "N", "Ga", "N", "Ga", "N", "Ga", "N", "Ga", "N", "Ga", "N", "Ga", "N", "Ga", "N", "Ga", "N", "Ga", "N", "Ga", "N", "Ga", "N", "Ga", "N", "Ga", "N", "Ga", "N", "Ga", "N", "Ga", "N", "Ga", "N", "Ga", "N", "Ga", "N", "Ga", "N", "Ga", "Ga", "Ga", "Ga", "N", "N", "N", "N", "N", "N", "N", "N", "Ga", "Ga", "Ga", "Ga", "Ga", "Ga", "Ga", "Ga", "N", "N", "N", "N", "Ga", "Ga", "Ga", "Ga", "N", "N", "N", "N", "N", "N", "N", "N", "Zr", "Zr", "Zr", "Zr", "N", "N", "N", "N", "Zr", "Zr", "Zr", "Zr", "N", "N", "N", "N", "Zr", "Zr", "Zr", "Zr", "N", "N", "N", "N", "Zr", "Zr", "Zr", "Zr", "N", "N", "N", "N", "Zr", "Zr", "Zr", "Zr", "N", "N", "N", "N", "Zr", "Zr", "Zr", "Zr"], "cartesian_positions_angstrom": [[5.576, 4.682, -14.499], [3.979, 9.876, -14.5], [0.791, 9.876, -14.5], [2.388, 4.682, -14.498], [5.572, 0.873, -13.764], [2.384, 0.873, -13.764], [3.982, 6.066, -13.763], [0.794, 6.066, -13.763], [0.781, 2.355, -13.214], [3.97, 2.355, -13.214], [2.395, 7.55, -13.214], [5.584, 7.55, -13.214], [2.356, 3.584, -12.216], [0.826, 8.777, -12.214], [5.545, 3.583, -12.215], [4.015, 8.777, -12.213], [5.575, 10.248, -11.939], [2.387, 10.248, -11.939], [0.793, 5.054, -11.939], [3.982, 5.054, -11.939], [1.775, 3.195, -10.163], [1.414, 8.389, -10.162], [4.602, 8.389, -10.162], [4.963, 3.195, -10.163], [4.579, 5.185, -10.063], [1.39, 5.184, -10.063], [4.985, 10.378, -10.062], [1.796, 10.378, -10.062], [3.376, 0.636, -9.187], [0.188, 0.636, -9.187], [6.186, 5.829, -9.187], [2.998, 5.829, -9.187], [3.348, 2.577, -9.199], [0.16, 2.577, -9.199], [6.218, 7.77, -9.198], [3.029, 7.77, -9.198], [3.238, 3.227, -7.376], [0.05, 3.227, -7.376], [6.326, 8.421, -7.376], [3.138, 8.422, -7.376], [3.128, 5.18, -7.325], [6.316, 5.18, -7.325], [0.06, 10.374, -7.325], [3.248, 10.374, -7.325], [1.648, 0.635, -6.438], [4.836, 0.635, -6.438], [1.539, 5.829, -6.438], [4.728, 5.829, -6.438], [4.826, 2.591, -6.433], [1.638, 2.591, -6.433], [4.739, 7.785, -6.433], [1.551, 7.785, -6.433], [4.789, -0.001, -4.585], [4.775, 8.431, -4.609], [4.777, 5.193, -4.585], [4.789, 3.238, -4.609], [1.6, -0.001, -4.585], [1.587, 8.431, -4.609], [1.588, 5.193, -4.585], [1.601, 3.238, -4.609], [3.188, 7.792, -3.682], [3.188, 5.836, -3.682], [3.188, 2.599, -3.682], [3.188, 0.642, -3.682], [6.377, 7.792, -3.682], [6.377, 5.836, -3.682], [6.377, 2.599, -3.682], [6.377, 0.642, -3.682], [6.377, 0.002, -1.841], [6.377, 8.433, -1.841], [6.377, 5.196, -1.841], [6.377, 3.239, -1.841], [3.188, 0.002, -1.841], [3.188, 8.433, -1.841], [3.188, 5.196, -1.841], [3.188, 3.239, -1.841], [4.783, 7.792, -0.92], [4.783, 5.836, -0.92], [4.783, 2.599, -0.92], [4.783, 0.642, -0.92], [1.594, 7.792, -0.92], [1.594, 5.836, -0.92], [1.594, 2.599, -0.92], [1.594, 0.642, -0.92], [1.594, 0.002, 0.92], [1.594, 8.433, 0.92], [1.594, 5.196, 0.92], [1.594, 3.239, 0.92], [4.783, 0.002, 0.92], [4.783, 8.433, 0.92], [4.783, 5.196, 0.92], [4.783, 3.239, 0.92], [6.377, 7.792, 1.841], [6.377, 5.836, 1.841], [6.377, 2.599, 1.841], [6.377, 0.642, 1.841], [3.188, 7.792, 1.841], [3.188, 5.836, 1.841], [3.188, 2.599, 1.841], [3.188, 0.642, 1.841], [3.188, 0.002, 3.682], [3.188, 8.433, 3.682], [3.188, 5.196, 3.682], [3.188, 3.239, 3.682], [6.377, 0.002, 3.682], [6.377, 8.433, 3.682], [6.377, 5.196, 3.682], [6.377, 3.239, 3.682], [1.601, 7.794, 4.589], [1.599, 5.837, 4.607], [1.588, 2.6, 4.589], [1.589, 0.644, 4.607], [4.789, 7.794, 4.589], [4.787, 5.837, 4.607], [4.777, 2.6, 4.589], [4.778, 0.644, 4.607], [4.759, 10.386, 6.428], [1.57, 10.386, 6.428], [1.619, 5.192, 6.428], [4.807, 5.192, 6.428], [4.831, 8.433, 6.439], [4.736, 3.239, 6.439], [1.547, 3.239, 6.439], [1.643, 8.433, 6.439], [3.224, 5.837, 7.368], [3.152, 0.643, 7.368], [0.036, 5.837, 7.368], [6.341, 0.643, 7.368], [3.248, 7.796, 7.342], [6.319, 2.602, 7.343], [0.06, 7.796, 7.342], [3.131, 2.602, 7.343], [3.093, 10.393, 9.176], [3.286, 5.199, 9.176], [6.282, 10.393, 9.176], [0.098, 5.199, 9.176], [0.154, 8.431, 9.197], [3.343, 8.431, 9.197], [6.225, 3.237, 9.198], [3.037, 3.237, 9.198], [1.781, 7.793, 10.14], [1.411, 2.599, 10.14], [4.969, 7.793, 10.14], [4.6, 2.599, 10.14], [1.721, 5.836, 10.2], [4.658, 0.642, 10.201], [1.469, 0.642, 10.201], [4.909, 5.836, 10.201], [2.316, 8.658, 11.859], [0.878, 3.465, 11.859], [5.504, 8.658, 11.859], [4.066, 3.465, 11.859], [2.351, 4.935, 12.096], [4.036, 10.128, 12.098], [0.848, 10.128, 12.098], [5.54, 4.934, 12.097], [2.403, 0.945, 13.152], [5.592, 0.945, 13.152], [0.792, 6.14, 13.152], [3.98, 6.14, 13.152], [0.804, 2.434, 13.709], [3.992, 2.434, 13.709], [2.389, 7.627, 13.71], [5.578, 7.627, 13.71], [5.591, 3.809, 14.45], [0.795, 9.003, 14.451], [2.403, 3.809, 14.45], [3.984, 9.003, 14.451], [5.582, 10.399, 15.227], [2.393, 10.399, 15.227], [0.802, 5.205, 15.227], [3.991, 5.205, 15.227], [2.397, 6.656, 15.854], [5.585, 6.655, 15.855], [3.992, 1.462, 15.854], [0.804, 1.462, 15.854], [0.8, 8.05, 16.638], [3.988, 8.05, 16.638], [2.396, 2.856, 16.638], [5.585, 2.856, 16.638], [3.993, 4.293, 17.314], [0.804, 4.293, 17.314], [5.585, 9.487, 17.314], [2.396, 9.487, 17.314], [2.397, 5.73, 17.997], [5.585, 5.73, 17.998], [3.988, 0.537, 17.997], [0.8, 0.537, 17.997], [5.585, 1.931, 18.777], [2.397, 1.931, 18.777], [0.805, 7.124, 18.778], [3.994, 7.124, 18.778], [3.989, 3.382, 19.397], [0.801, 3.382, 19.397], [5.585, 8.576, 19.397], [2.397, 8.576, 19.397]]}, "structure_relaxed_in_r2scan": {"lattice_angstrom": [[6.377, 0.0, 0.0], [0.0, 10.388, 0.0], [-3.185, 0.086, 34.643]], "species": ["N", "N", "N", "N", "Zr", "Zr", "Zr", "Zr", "N", "N", "N", "N", "Zr", "Zr", "Zr", "Zr", "N", "N", "N", "N", "N", "N", "N", "N", "Ga", "Ga", "Ga", "Ga", "N", "N", "N", "N", "Ga", "Ga", "Ga", "Ga", "N", "N", "N", "N", "Ga", "Ga", "Ga", "Ga", "N", "N", "N", "N", "Ga", "Ga", "Ga", "Ga", "Ga", "N", "Ga", "N", "Ga", "N", "Ga", "N", "Ga", "N", "Ga", "N", "Ga", "N", "Ga", "N", "Ga", "N", "Ga", "N", "Ga", "N", "Ga", "N", "Ga", "N", "Ga", "N", "Ga", "N", "Ga", "N", "Ga", "N", "Ga", "N", "Ga", "N", "Ga", "N", "Ga", "N", "Ga", "N", "Ga", "N", "Ga", "N", "Ga", "N", "Ga", "N", "Ga", "N", "Ga", "N", "Ga", "N", "Ga", "N", "Ga", "N", "Ga", "N", "Ga", "Ga", "Ga", "Ga", "N", "N", "N", "N", "N", "N", "N", "N", "Ga", "Ga", "Ga", "Ga", "Ga", "Ga", "Ga", "Ga", "N", "N", "N", "N", "Ga", "Ga", "Ga", "Ga", "N", "N", "N", "N", "N", "N", "N", "N", "Zr", "Zr", "Zr", "Zr", "N", "N", "N", "N", "Zr", "Zr", "Zr", "Zr", "N", "N", "N", "N", "Zr", "Zr", "Zr", "Zr", "N", "N", "N", "N", "Zr", "Zr", "Zr", "Zr", "N", "N", "N", "N", "Zr", "Zr", "Zr", "Zr", "N", "N", "N", "N", "Zr", "Zr", "Zr", "Zr"], "cartesian_positions_angstrom": [[5.583, 4.692, -14.503], [3.981, 9.885, -14.503], [0.792, 9.885, -14.503], [2.394, 4.691, -14.502], [5.578, 0.878, -13.756], [2.389, 0.878, -13.756], [3.986, 6.072, -13.756], [0.797, 6.072, -13.756], [0.787, 2.402, -13.224], [3.976, 2.402, -13.224], [2.399, 7.596, -13.225], [5.588, 7.596, -13.225], [2.348, 3.575, -12.236], [0.839, 8.769, -12.235], [5.536, 3.575, -12.236], [4.028, 8.769, -12.235], [5.564, 10.288, -11.935], [2.376, 10.288, -11.935], [0.811, 5.094, -11.935], [4.0, 5.094, -11.935], [1.767, 3.216, -10.142], [1.422, 8.41, -10.141], [4.61, 8.41, -10.141], [4.956, 3.216, -10.141], [4.585, 5.204, -10.085], [1.396, 5.204, -10.085], [4.98, 10.398, -10.085], [1.792, 10.398, -10.085], [3.372, 0.651, -9.178], [0.184, 0.651, -9.178], [6.193, 5.844, -9.177], [3.005, 5.845, -9.177], [3.342, 2.593, -9.212], [0.153, 2.593, -9.212], [6.224, 7.787, -9.212], [3.036, 7.787, -9.212], [3.235, 3.24, -7.363], [0.046, 3.24, -7.363], [6.331, 8.434, -7.363], [3.142, 8.434, -7.363], [3.129, 5.191, -7.342], [6.318, 5.191, -7.342], [0.059, 10.385, -7.342], [3.248, 10.385, -7.342], [1.648, 0.643, -6.432], [4.836, 0.643, -6.432], [1.541, 5.837, -6.432], [4.729, 5.837, -6.432], [4.823, 2.599, -6.443], [1.634, 2.599, -6.443], [4.742, 7.793, -6.443], [1.554, 7.793, -6.443], [4.789, 0.0, -4.595], [4.776, 8.432, -4.601], [4.776, 5.194, -4.595], [4.789, 3.238, -4.601], [1.6, 0.0, -4.595], [1.588, 8.432, -4.601], [1.588, 5.194, -4.595], [1.601, 3.238, -4.601], [3.188, 7.792, -3.682], [3.188, 5.836, -3.682], [3.188, 2.599, -3.682], [3.188, 0.642, -3.682], [6.377, 7.792, -3.682], [6.377, 5.836, -3.682], [6.377, 2.599, -3.682], [6.377, 0.642, -3.682], [6.377, 0.002, -1.841], [6.377, 8.433, -1.841], [6.377, 5.196, -1.841], [6.377, 3.239, -1.841], [3.188, 0.002, -1.841], [3.188, 8.433, -1.841], [3.188, 5.196, -1.841], [3.188, 3.239, -1.841], [4.783, 7.792, -0.92], [4.783, 5.836, -0.92], [4.783, 2.599, -0.92], [4.783, 0.642, -0.92], [1.594, 7.792, -0.92], [1.594, 5.836, -0.92], [1.594, 2.599, -0.92], [1.594, 0.642, -0.92], [1.594, 0.002, 0.92], [1.594, 8.433, 0.92], [1.594, 5.196, 0.92], [1.594, 3.239, 0.92], [4.783, 0.002, 0.92], [4.783, 8.433, 0.92], [4.783, 5.196, 0.92], [4.783, 3.239, 0.92], [6.377, 7.792, 1.841], [6.377, 5.836, 1.841], [6.377, 2.599, 1.841], [6.377, 0.642, 1.841], [3.188, 7.792, 1.841], [3.188, 5.836, 1.841], [3.188, 2.599, 1.841], [3.188, 0.642, 1.841], [3.188, 0.002, 3.682], [3.188, 8.433, 3.682], [3.188, 5.196, 3.682], [3.188, 3.239, 3.682], [6.377, 0.002, 3.682], [6.377, 8.433, 3.682], [6.377, 5.196, 3.682], [6.377, 3.239, 3.682], [1.6, 7.793, 4.598], [1.599, 5.837, 4.6], [1.588, 2.599, 4.598], [1.589, 0.643, 4.6], [4.789, 7.793, 4.598], [4.787, 5.837, 4.6], [4.776, 2.599, 4.598], [4.778, 0.643, 4.6], [4.758, 10.388, 6.438], [1.569, 10.388, 6.438], [1.62, 5.194, 6.438], [4.808, 5.194, 6.438], [4.832, 8.435, 6.432], [4.734, 3.241, 6.432], [1.546, 3.241, 6.432], [1.643, 8.435, 6.432], [3.224, 5.841, 7.358], [3.153, 0.647, 7.358], [0.036, 5.841, 7.358], [6.341, 0.647, 7.358], [3.248, 7.799, 7.357], [6.318, 2.605, 7.357], [0.06, 7.799, 7.357], [3.129, 2.605, 7.357], [3.088, 10.398, 9.19], [3.289, 5.204, 9.19], [6.277, 10.398, 9.19], [0.101, 5.204, 9.19], [0.158, 8.442, 9.183], [3.347, 8.442, 9.183], [6.219, 3.248, 9.183], [3.031, 3.248, 9.183], [1.786, 7.802, 10.155], [1.403, 2.608, 10.155], [4.974, 7.802, 10.155], [4.592, 2.608, 10.155], [1.723, 5.843, 10.177], [4.654, 0.649, 10.177], [1.466, 0.649, 10.177], [4.911, 5.843, 10.177], [2.312, 8.646, 11.844], [0.88, 3.453, 11.844], [5.5, 8.646, 11.844], [4.069, 3.453, 11.844], [2.324, 4.967, 12.13], [4.057, 10.16, 12.13], [0.869, 10.16, 12.13], [5.512, 4.966, 12.13], [2.405, 0.926, 13.153], [5.593, 0.926, 13.153], [0.788, 6.12, 13.153], [3.976, 6.12, 13.153], [0.802, 2.457, 13.692], [3.991, 2.457, 13.692], [2.39, 7.651, 13.692], [5.579, 7.651, 13.692], [5.587, 3.828, 14.441], [0.794, 9.022, 14.441], [2.399, 3.828, 14.441], [3.982, 9.022, 14.441], [5.582, 10.394, 15.196], [2.393, 10.394, 15.196], [0.8, 5.2, 15.196], [3.988, 5.2, 15.196], [2.391, 6.67, 15.825], [5.58, 6.67, 15.825], [3.99, 1.476, 15.825], [0.802, 1.476, 15.825], [0.8, 8.052, 16.612], [3.988, 8.052, 16.612], [2.393, 2.858, 16.612], [5.582, 2.858, 16.612], [3.986, 4.307, 17.284], [0.798, 4.307, 17.284], [5.583, 9.501, 17.284], [2.395, 9.501, 17.284], [2.392, 5.755, 17.96], [5.581, 5.755, 17.96], [3.989, 0.562, 17.959], [0.8, 0.562, 17.959], [5.58, 1.938, 18.744], [2.392, 1.938, 18.744], [0.801, 7.132, 18.744], [3.989, 7.132, 18.744], [3.988, 3.404, 19.368], [0.8, 3.404, 19.368], [5.582, 8.598, 19.368], [2.393, 8.598, 19.368]]}}], "notes_on_the_results": {"notes": ["the search could add or remove atoms at the chemical potentials given, as if from a reservoir, and the interface energy includes what that gained; had the two crystals been their only source, with pure elements left over, the same cells would give 0.87 J/m², or less if those elements reacted in turn"]}, "run_times": ["structure search with the learned potential PET-MAD, 3 runs (189 to 196 atoms): 700 to 750 s each on 16 vCPUs (AMD EPYC, Intel Xeon).", "r²SCAN relaxation in our DFT code (196 atoms): 419 s on 16 vCPUs (Intel Xeon).", "r²SCAN single point in our DFT code (196 atoms): 929 s on 16 vCPUs (AMD EPYC)."]}